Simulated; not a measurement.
{"film": "amorphous In–Zn oxide (In:Zn = 1:3)", "defect": "an oxygen vacancy", "method": "Plane-wave PAW DFT in VASP 6.6.1, with the potentials In_d, Ga_d_GW, Zn, O and H, at 450 eV, in a periodic amorphous cell of about 72 metal atoms, made self-consistent at the one k-point (¼, ¼, ¼). Each run begins with a rough one in PBEsol, which in a charged cell gives a BRMIX warning, as it starts from neutral atoms. Every run is a single point at a structure that r²SCAN relaxed in our DFT code, in a cell that a learned potential had quenched. A defect's structure is a minimum from a search about one site. It needn't be the lowest there, nor its charge the stable one. The cell has one defect for about 100 O, and a uniform background cancels any charge. Its O are matched to the perfect film's by the least movement, which also names any vacant site, and a distance from the defect is from the nearest of that site and its H. r²SCAN and LAK are meta-GGAs, and HSE06 is a screened hybrid. A quadrupole coupling, as NMR sees it, is C_Q = eQV_zz/h, where V_zz is the largest principal value in size of the electric field gradient at the nucleus, with the atoms at rest and no spin. η is that tensor's asymmetry, from 0 to 1, and near 1 the sign of C_Q means little. Q is 2.85783 for ²H, −25.58 for ¹⁷O, 772 for ¹¹⁵In, 107 for ⁷¹Ga and 122 for ⁶⁷Zn, in mb (Pyykkö, Mol. Phys. 116, 1328, 2018), the last good to 8%. The cores are frozen, so their polarisation is left out. The atoms described are any H, any hydroxyl's O, the nearest metal to any H on metal and, where electrons are trapped, the nearby metal or pair of metals whose spheres gain most s electrons in r²SCAN. Beside an H, those must also match the metals that hold the electrons in our DFT code. If that leaves no O or no metal, the most changed one is added, which is that within 4 Å whose 1s level the defect moves most, up or down. In, Ga and Zn count as bonded to O within 2.65, 2.35 and 2.5 Å, and to H within 2.45, 2.2 and 2.25, and H to O within 1.3.", "film's_making": "The film is modelled by 7 cubic, periodic and stoichiometric cells of 153 atoms, with no surface and no hydrogen of their own. A learned potential cooled each from a melt, at 30 K/ps from 1,900 to 700 K, at no pressure. Most compositions were cooled more slowly, but those like this one then tend to crystallise. 3 more of this film's cells were dropped for beginning to crystallise. r²SCAN relaxed the cells to zero pressure, though a cube keeps a shear stress of about 1 GPa, and aged them: it put a vacancy (neutral, and +2) or a proton at each O, or a hydride beside each metal atom, relaxed, undid that and relaxed again, and kept any form that was over 0.04 eV lower with no O–O or metal–metal bond. A wider search can still find lower ones. A sputtered or ALD film isn't made so, and its structure may differ.", "known_errors": "Against PySCF's r²SCAN with all electrons in 11 small molecules, the gradients at In, Ga and Zn were on average 10 to 12% too small with the usual potentials, and 2 to 4% with semicore ones, which free the next s and p shells. With either they were about 4% too small at O, and 3% too large at H. In four cells of amorphous InGaZnO₄, semicore potentials raised In's by 10%, Ga's by 9% and Zn's by 4%. No value here is corrected for that. In five defects' cells with the usual potentials, a cutoff of 600 eV or four k-points moved an element's in r²SCAN by under 1% on average. No larger cell was tried, and no second code has repeated a film.", "lab_check": "Against seven measured couplings of Zn, Ga and O in crystalline oxides and hydroxides, r²SCAN's median miss was 20%, which misses our bar of 15%, LAK's 20% and HSE06's 18%. r²SCAN's were 20 to 26% too small at three Ga, 43% at the one Zn, and up to 17% too large at three O. With semicore potentials, which we tried afterwards, its median miss was 18%. We found none at In or H, or in a film.", "series": "Quadrupole couplings: oxygen vacancies in amorphous In–Zn oxide (In:Zn = 1:3)", "cell": {"name": "cell 2, site 122", "atoms_with_no_defect": "In18 Zn54 O81", "side_Å": 12.27, "film's_density_g/cm³": 6.03}, "charge": "0", "metals_about_the_vacant_site_in_the_perfect_film": "In2Zn2", "atoms_within_4_Å_of_the_defect_or_described_below,_by_their_numbers_in_this_cell,_xyz_in_Å": "the vacant site: 0.00 0.00 0.00; In 17: 0.37 -0.71 1.14; Zn 66: 1.68 -0.17 -1.29; O 95: -1.77 -0.86 1.78; In 1: 0.08 2.59 0.72; O 144: -0.14 2.27 -1.57; O 114: -1.97 1.99 0.66; O 99: 2.06 1.99 0.92; O 103: -1.24 -0.53 -2.79; O 78: 1.72 -2.10 -1.57; O 94: 0.95 0.10 3.07; O 93: 0.17 -2.91 1.41; Zn 25: -3.09 0.32 0.95; Zn 62: -2.55 -1.25 -1.61; Zn 20: 0.07 -1.90 -2.71; Zn 59: -0.26 1.16 -3.20; Zn 28: -2.16 2.31 -1.31; O 148: 2.77 -1.26 1.65; Zn 64: -1.89 -2.80 1.29; Zn 22: 0.71 -3.54 -0.48; Zn 24: 2.81 0.63 2.31; O 137: 1.58 0.52 -3.30; O 98: 3.55 0.37 -1.02; O 141: -2.90 -2.70 -0.38", "about_this_form": ["In r²SCAN this form's highest filled level lies 0.3 to 0.7 eV under the conduction edge. ", "The film doesn't go back once this defect is undone, so its changes include a lasting rearrangement."], "nuclei": [{"nucleus": "¹⁷O of atom 137", "is": "the most changed O within 4 Å", "neighbours_(and_how_many_O_each_metal_has)": "Zn at 1.95 Å (4 O), Zn at 2.00 Å (4 O), Zn at 2.02 Å (4 O), Zn at 2.12 Å (3 O)", "from_the_defect_Å": 3.7, "in_the_perfect_film": "Zn at 1.94 Å (4 O), Zn at 1.99 Å (4 O), Zn at 2.00 Å (4 O), Zn at 2.22 Å (5 O)", "moved_from_there_Å": 0.37, "in_the_perfect_film_in_r²SCAN": {"C_Q_MHz": 3.01, "η": 0.37}, "C_Q_MHz": {"r²SCAN": 1.5, "LAK": 1.45, "HSE06": 1.55}, "η": {"r²SCAN": 0.86, "LAK": 0.85, "HSE06": 0.88}}, {"nucleus": "¹¹⁵In of atom 17", "is": "a metal with a share of the trapped electrons", "neighbours": "O at 2.17, 2.22, 2.24 and 2.52 Å; nearest metal Zn at 2.82 Å", "from_the_defect_Å": 1.39, "in_the_perfect_film": "O at 2.07, 2.09, 2.12, 2.14 and 2.17 Å; nearest metal Zn at 3.05 Å", "moved_from_there_Å": 0.72, "s_electrons_gained_in_r²SCAN": 0.17, "in_the_perfect_film_in_r²SCAN": {"C_Q_MHz": -141, "η": 0.65}, "C_Q_MHz": {"r²SCAN": -244, "LAK": -264, "HSE06": -263}, "η": {"r²SCAN": 0.51, "LAK": 0.46, "HSE06": 0.51}}], "other_atoms_within_4_Å": {"columns": "the atom (and its neighbours), its distance from the defect in Å, C_Q in MHz in the perfect film in r²SCAN, the same here in r²SCAN, LAK and HSE06, and η here in r²SCAN", "rows": ["Zn 66 (3 O) 2.12 45.8 -15.0 -14.7 -15.1 0.04", "O 95 (InZn3) 2.65 -2.01 1.43 1.39 1.44 0.23", "In 1 (5 O, was 6 O) 2.69 -199 -161 -161 -172 0.41", "O 144 (In2Zn2, was In3Zn) 2.76 1.55 2.19 2.10 2.30 0.27", "O 114 (In2Zn2) 2.87 3.59 3.36 3.16 3.53 0.20", "O 99 (In2Zn2) 3.01 -2.80 3.69 3.55 3.86 0.75", "O 103 (Zn4) 3.10 1.49 3.31 3.07 3.43 0.34", "O 78 (InZn3) 3.13 1.59 2.43 2.36 2.60 0.61", "O 94 (InZn3, was InZn4) 3.22 -1.90 -1.35 -1.25 -1.42 0.68", "O 93 (In2Zn2) 3.24 -2.22 -2.81 -2.67 -2.98 0.56", "Zn 25 (4 O) 3.24 22.1 15.1 15.4 15.4 0.43", "Zn 62 (4 O) 3.27 -17.0 -25.7 -26.0 -27.0 0.53", "Zn 20 (4 O) 3.31 18.4 -15.9 -16.3 -16.6 0.98", "Zn 59 (4 O) 3.41 -12.5 -9.8 -10.0 -10.2 0.65", "Zn 28 (4 O, was 5 O) 3.42 26.9 -14.6 -15.0 -15.3 0.65", "O 148 (InZn4, was InZn3) 3.47 3.00 2.92 2.86 2.98 0.73", "Zn 64 (4 O) 3.62 -22.5 16.8 17.1 17.0 0.68", "Zn 22 (4 O) 3.64 -27.3 -24.8 -25.1 -25.8 0.11", "Zn 24 (5 O) 3.69 15.5 -18.3 -18.8 -19.1 0.43", "O 98 (InZn3) 3.71 1.71 -1.49 -1.42 -1.63 0.99", "O 141 (InZn3) 3.98 -1.58 -1.49 -1.44 -1.53 0.90"]}, "run_times": ["r²SCAN ground state, with core levels and field gradients, in VASP, 2 runs (152 to 153 atoms): 330 to 511 s each on 16 vCPUs (AMD EPYC, Intel Xeon).", "LAK ground state, with core levels and field gradients, in VASP (152 atoms): 620 s on 16 vCPUs (AMD EPYC).", "HSE06 ground state, with core levels and field gradients, in VASP (152 atoms): 3,361 s on 16 vCPUs (AMD EPYC)."]}